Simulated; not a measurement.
{"formula": "Ba(PF6)F", "space_group": "P-1", "property": "point defect", "of": {"defect": "O on F's site", "site": ["F", "2i", 0.3951, 0.6865, 0.2478]}, "method": {"name": "r²SCAN supercell at one k-point, searched from several starting structures in PBEsol, relaxed in VASP, given its energies by single points in our DFT code, corrected for its size, and set against HSE06's band edges", "program": "VASP 6.6.1 for the supercells' structures, with our DFT code for their energies, our DFT code for the band edges and the permittivity, and pydefect 0.10.1 for the correction", "known_error": "Twenty-four acceptors' levels were 0.26 eV from measured ones on average, and mostly too deep; formation energies were 0.5 eV off for Schottky and Frenkel pairs, nearly all in halides, and a like calculation of neutral oxygen vacancies was 0.8 eV off. All those tests but the oxygen vacancies' had VASP's energies for the supercells, and not our DFT code's. The cells weren't relaxed again in our DFT code, which would usually change the energies only slightly. A capture's relaxation and emission peak are more sensitive to that."}, "notes": ["The remaining notes are on the crystal's structure and ground state.", "The gap of a halide in r²SCAN is typically 25 to 35% too narrow, by our tests."], "caution": "Some of these results are doubtful; see the notes after them.", "structure": {"cell": {"a": 4.705, "b": 7.306, "c": 7.516, "alpha": 106.23, "beta": 102.12, "gamma": 90.3}, "sites": [["Ba", "2i", 0.1691, 0.3317, 0.2772], ["P", "2i", 0.3576, 0.1907, 0.7951], ["F", "2i", 0.1096, 0.0691, 0.8459], ["F", "2i", 0.1492, 0.1808, 0.5941], ["F", "2i", 0.2149, 0.386, 0.8942], ["F", "2i", 0.2837, 0.5905, 0.5946], ["F", "2i", 0.3951, 0.6865, 0.2478], ["F", "2i", 0.4367, 0.7954, 0.9973], ["F", "2i", 0.5048, 0.0045, 0.2964]], "relaxed_in": "r²SCAN", "starting_structure": "a guess, made by putting other elements into another crystal's structure, and relaxing or resizing it with learned potentials"}, "values": {"host_band_gap_eV": 8.68, "stable_charges": [1, 0, -1], "transition_levels": [{"charges": "+1/0", "above_valence_band_eV": 1.49, "below_conduction_band_eV": 7.19}, {"charges": "0/-1", "above_valence_band_eV": 3.06, "below_conduction_band_eV": 5.63}], "formation_energy_with_fermi_level_at_valence_band_top_eV": {"+1": null, "0": 2.17, "-1": 5.22}, "formation_energy_with_fermi_level_in_mid_gap_eV": 0.88, "growth_for_these_energies": {"favours_the_defect": "most", "chemical_potentials_from_elements_at_0_K_eV": {"O": -1.1, "F": -2.45}, "in_equilibrium_with": ["O₂ gas at 1000 K and 1 bar", "solid BaPO₃F from the Materials Project"]}, "unpaired_electrons": {"+1": null, "0": 1, "-1": 0}, "capture_of_a_carrier": {"charge_before": 0, "captures": "electron", "zero_phonon_line_eV": 5.63, "relaxation_energy_eV": null, "mean_phonon_energy_meV": null, "huang_rhys_factor": null, "classical_barrier_to_nonradiative_capture_eV": null, "emission_peak_if_radiative_eV": null, "emission_width_at_300_K_eV": null}}, "ground_state": {"method": "r²SCAN", "program": "our DFT code", "energy_above_hull_meV_per_atom": 0, "magnetic_order": "none"}, "notes_on_the_results": {"notes": ["Charges from +1 to −1 were calculated, in a supercell of 90 atoms whose images lie 10.7 Å apart. There, at one mean-value k-point, away from Γ, VASP relaxed twelve defect structures with PBEsol, and then, with r²SCAN, the best at each charge that the defect held. A relaxation stops, often at its first step in the second functional, once it is predicted to gain under 4 meV more in the first or 8 meV in the second, and that gain is counted. One that runs out of steps may have up to 50 meV left. The size correction (after Kumagai and Oba) uses a static permittivity of 6.5 to 7.9 by axis. Of three sites it is on the one that is lowest at a charge of −1, by 0.04 and 2.15 eV in PBEsol. Its other charges were started only there, and on another site its levels may differ. Of the seven sites that F has, only three were calculated.", "Aligned by the mean electrostatic potential, HSE06's valence-band top lies 1.01 eV below r²SCAN's, and its conduction-band bottom 0.45 eV above r²SCAN's, whose gap is 7.22 eV with the supercell's settings. Unless it is said below, a deep level stays put while those edges move, so its depth changes by that edge's shift.", "The formation energies and levels are from single points in our DFT code with r²SCAN, at the same k-point, on the structures that VASP relaxed: the perfect cell's and the defect's at charges of +1, 0 and −1. The elements' energies are our DFT code's too, as the chemical potentials are. The structures, the spins, the orbitals that decide which states count and the relaxation that follows a capture are VASP's. So are r²SCAN's own gap and band edges above, and the energy by which the perfect crystal traps a carrier, which therefore compares only roughly with the energies here.", "At a charge of −1, it has 1 P at 1.52 Å, where F had 1 P at 1.60 Å, and lies 0.4 Å off the site. At a charge of 0, with one unpaired electron and 80% of the atoms' spin on one O, it has 1 P at 1.64 Å, where F had 1 P at 1.60 Å, and lies 0.3 Å off the site. At a charge of +1, it has 1 F at 1.47 Å and 1 P at 1.75 Å, where F had 1 P at 1.60 Å, and lies 0.5 Å off the site, and one F atom has moved 1.0 Å towards the defect's site.", "At a charge of 0 the defect can capture an electron from the conduction-band bottom, which frees 5.63 eV. The energy that the atoms then give to phonons is too sensitive to the small forces that were left on the initial structure, so it isn't given, and nor is what follows from it. Any error in HSE06's gap passes into these energies. The electron is taken from its band's edge, though by this method it first traps itself in this crystal, by 2.58 eV, which would lower the zero-phonon line by as much.", "F₂ and O₂ are taken as no richer than at 1000 K and 1 bar, and all else is at 0 K. With the Fermi level less than 3.46 eV below the conduction-band bottom its energy is below zero, so it would form until it had pushed the Fermi level back.", "By this method, the last hole at a charge of +1 is bound hardly more deeply, if at all, than one that traps itself in the perfect crystal, which gains 1.88 eV with its self-interaction avoided. So it may belong or pass to the host, and that charge may not be stable. Only the nearest neighbours are listed, so longer bonds may be left out. HSE06 often makes so wide a gap too narrow, by a few tenths of an eV or, in the widest, by over 2 eV, so levels may lie further from one edge or both than is given, and one just inside the true gap may be missed. The edges' error also passes into the formation energies of charged states, and of those with a shallow or localised carrier.", "With two or more holes, this defect may have a lower structure than the search found, since the atoms around it can then bond or move in more ways than were tried. So the values that this is likeliest to change aren't given, and the others are for the structures that were found."]}, "run_times": {"this_property": ["Our DFT code, r²SCAN single point (18 atoms, 45 k-points): 16 s on 4 vCPUs (Intel Xeon).", "Our DFT code, HSE06 single point (18 atoms, 24 k-points): 69 s on 16 vCPUs (Intel Xeon).", "Our DFT code, r²SCAN single point with band energies (18 atoms, 96 k-points, bands at 4 k-points): 17 s on 16 vCPUs (Intel Xeon).", "Our DFT code, r²SCAN DFPT Γ-point phonons, permittivity and Born charges with their ground state (18 atoms, 45 k-points, further k-points of its own for the field's response): 32 s on 16 vCPUs (AMD EPYC).", "pydefect, finite-size charge corrections, 13 runs: 2 to 3 s each on 4 vCPUs, summing to 34 s.", "Our DFT code, r²SCAN single point, 4 runs (90 atoms, 1 k-point): from 34 s (charged cell) to 74 s (spin-polarised) on 4 vCPUs (Intel Xeon), summing to 3.1 min.", "Its runs, timed or not, include those on the perfect crystal, and any on an element, but not those behind its hull of competing phases."]}}